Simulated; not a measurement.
{"formula": "Zr6Pt7Ga16", "space_group": "Fm-3m", "property": "electric field gradients and quadrupole couplings", "method": {"name": "r²SCAN", "program": "dft", "known_error": "These runs use's own PAW data, which differ from the ground state's."}, "notes": ["The gradients are for atoms at rest. Vzz is the tensor's principal value of largest size. A coupling is the size of eQVzz/h, for the isotope's tabulated quadrupole moment Q (Stone, IAEA, INDC(NDS)-0833, 2021). A site's number counts its element's sites in the structure's order.", "Spin–orbit coupling is left out, which can move the gradients at and beside Pt. In our tests it moved some heavy elements' by next to nothing, and Bi's in Bi₂Se₃ by over half."], "caution": "Some of these results are doubtful; see the notes after them.", "structure": {"cell": {"a": 12.437}, "sites": [["Zr", "24e", 0.3013, 0, 0], ["Pt", "4a", 0, 0, 0], ["Pt", "24d", 0, 0.25, 0.25], ["Ga", "32f", 0.1227, 0.1227, 0.1227], ["Ga", "32f", 0.3459, 0.3459, 0.3459]], "relaxed_in": "r²SCAN", "starting_structure": "a calculated one from the Materials Project"}, "values": {"sites": {"Zr": {"Vzz_1e21_V_per_m2": 5.46, "asymmetry": 0.0, "isotope": "91Zr", "quadrupole_coupling_size_MHz": 23.2, "highest_NQR_line_MHz": 6.97}, "Pt1": {"Vzz_1e21_V_per_m2": 0.0}, "Pt2": {"Vzz_1e21_V_per_m2": -14.0, "asymmetry": 0.07, "Vzz_axis": "along ⟨110⟩"}, "Ga1": {"Vzz_1e21_V_per_m2": 0.52, "asymmetry": 0.0, "isotope": "69Ga", "quadrupole_coupling_size_MHz": 2.16, "highest_NQR_line_MHz": 1.08}, "Ga2": {"Vzz_1e21_V_per_m2": 4.9, "asymmetry": 0.0, "isotope": "69Ga", "quadrupole_coupling_size_MHz": 20.2, "highest_NQR_line_MHz": 10.1}}}, "ground_state": {"method": "r²SCAN", "program": "dft", "energy_above_hull_meV_per_atom": 62, "magnetic_order": "none"}, "notes_on_the_results": {"notes": ["By Löwdin's projections in the DFT code, Pt2's d orbitals hold 8.93 electrons, and dxy + dx²−y² − (dxz + dyz)/2 − dz² is +0.02, with z along the axis of Vzz. These counts move charge from anions to cations, so they compare only between sites with like neighbours, and to about 0.03 electron. A positive imbalance makes Vzz more positive, but uneven p orbitals, which aren't counted, often outweigh it.", "The gradient at Pt2 is what is left of large parts that cancel.", "At Zr, Ga1 and Ga2, a coarser mesh of k-points may change the gradient by up to a quarter, or by 0.04 × 10²¹ V/m² where it is small.", "We haven't compared a gradient at Pt2 with measurement, so the known error doesn't cover it."]}, "run_times": {"this_property": ["r²SCAN single point with electric field gradients (29 atoms, 6×6×6 k-mesh): 43 s on 4 vCPUs (Intel Xeon).", "r²SCAN single point with electric field gradients on a coarser k-mesh as a check (29 atoms, 5×5×5 k-mesh): 19 s on 4 vCPUs (Intel Xeon).", "r²SCAN single point (29 atoms, 6×6×6 k-mesh): 28 s on 16 vCPUs (AMD EPYC).", "Together these used 12 vCPU-minutes."]}}